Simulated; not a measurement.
{"formula": "Tb5O4(SeO3)2Cl3", "space_group": "C2/m", "property": "band gap under pressure", "method": {"name": "r²SCAN, from cells of slightly less and more volume with the shape and atoms relaxed, at 0 K", "program": "our DFT code", "known_error": "In our tests of r²SCAN on nine mostly stiff crystals without moments, the gap's dE/d ln V was on average 1.0 eV from the measured one and its dE/dP 7 meV per GPa, though a soft crystal's error per GPa can be many times that; none of those tests used our PAW files with 4f in the core."}, "notes": ["With 4f held in the core, the band edges are those of the other electrons, and the real crystal may have a 4f level between them.", "The remaining notes are on the crystal's structure and ground state.", "Tb is calculated as trivalent, with its 4f electrons held in the core, so their moment and levels are left out. Its PAW file is pslibrary's, regenerated with an added f projector that was set by agreement with VASP.", "Tb's filled 4f level can really lie above the anions' bands, and narrow the gap greatly.", "The gap in r²SCAN is usually too narrow, unless a real 4f level lies inside it."], "caution": "Some of these results are doubtful; see the notes after them.", "values": {"gap_slope_with_pressure_meV_per_GPa": null, "gap_slope_with_log_volume_eV": null, "least_direct_gap_slope_with_log_volume_eV": 0.47, "hydrostatic_bulk_modulus_GPa": 54.9}, "structure": {"cell": {"a": 12.186, "b": 5.455, "c": 9.811, "beta": 90.62}, "sites": [["Tb", "2a", 0, 0, 0], ["Tb", "4i", 0.2876, 0, 0.8961], ["Tb", "4i", 0.4012, 0, 0.235], ["Se", "4i", 0.0923, 0, 0.3159], ["Cl", "2d", 0, 0.5, 0.5], ["Cl", "4i", 0.1641, 0, 0.6497], ["O", "4i", 0.2257, 0, 0.2843], ["O", "8j", 0.0563, 0.2375, 0.2048], ["O", "8j", 0.1441, 0.2543, 0.9408]], "relaxed_in": "r²SCAN", "starting_structure": "a calculated one from the Materials Project"}, "ground_state": {"method": "r²SCAN", "program": "our DFT code", "energy_above_hull_meV_per_atom": 1, "band_gap_eV": 4.32, "magnetic_order_without_4f_moments": "none"}, "notes_on_the_results": {"notes": ["With 2% less and more volume (steps of 0.02 in ln V), and the shape and atoms relaxed, the pressure changes by +1.19 and −1.01 GPa, which is a bulk modulus of 54.9 GPa. Each 1% of volume changes a by 0.21%, b by 0.20% and c by 0.61%, and the angles too.", "The r²SCAN gap changes by −52 meV when squeezed and by +42 meV when stretched. Those make no single slope, as the top of the valence bands moves to another k-point when stretched. The squeezed side alone gives a dE/d ln V of 2.59 eV and the stretched side 2.10, and neither counts as a result.", "The least direct gap changes by −12 meV when squeezed and by +7 meV when stretched, so its dE/d ln V is 0.47 eV and its dE/dP is −8.6 meV per GPa. The two sides differ, so that slope is rough.", "A slope of under 1 eV in the volume is within the method's error, so even its sign is unsure."]}, "run_times": {"this_property": ["Our DFT code, r²SCAN relaxation in a fixed cell, 9 runs (20 atoms, 108 k-points): from 24 s (4 steps) to 41 s (6 steps) on 16 vCPUs (AMD EPYC), summing to 5.0 min.", "Our DFT code, r²SCAN single point with band energies, 3 runs (20 atoms, 30 k-points, bands at 54 k-points): 10 to 13 s each on 16 vCPUs (AMD EPYC), summing to 34 s.", "Together these used 89 vCPU-minutes."]}}